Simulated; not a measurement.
{"property": "binding energies and charge levels of a defect pair", "host": "SiGe, ordered as zinc blende (the real alloy is random)", "formula": "SiGe", "space_group": "F-43m", "defect": "As on a site of Si next to P on a site of Si", "symbol": "As_Si–P_Si", "method": "The defects' values and the gaps are calculated by DFT, and not measured. The main ones are the hybrid HSE06's, with r²SCAN's beside them where those were obtained. The program is the DFT code, a plane-wave PAW code, at 420 eV, with one mean-value k-point in each supercell. In every functional the cell is held at r²SCAN's lattice, and the host's sites and the distances between them are r²SCAN's. At each charge r²SCAN relaxed many starts in the small cell (sites, bonds made or broken, spins and random moves), and the best of those in the main cell. HSE06 then relaxed the best few at the charges that might be stable, with further starts where a carrier might settle on one atom. In the main cell the lowest states' energies add r²SCAN's change from that k-point to a 2×2×2 mesh. Charged cells have Kumagai and Oba's correction (Phys. Rev. B 89, 195205), by our own code, with the static permittivity. Band edges are the perfect crystal's in the same functional, a hybrid's from a coarse mesh plus r²SCAN's change to a fine one, and they aren't shifted to the measured gap. As a check of the size, r²SCAN's lowest structures were relaxed again in the large cell. There is no spin–orbit coupling, dispersion term or vibrational energy. Each run's spin is collinear and fixed. Open shells with no net spin were tried only on dangling bonds in a covalent crystal, or where some moments had turned over by themselves. Holes on separate anions were mostly tried only with parallel spins, so their net spin is undecided.", "known_error": "Against 60 measured levels of pairs, most of them in Si and none a deep one in an oxide, this method's HSE06 missed by 0.09 eV on average and by at most 0.42, so close levels or spins may be in the wrong order, and 14 of the 60 came out metastable or at or beyond a band's edge. Against 18 measured binding energies HSE06 missed by 0.21 eV on average and by at most 0.74, nearly always binding too strongly. Other functionals' values weren't checked against measurements. Levels in wide-gap oxides and nitrides are probably less sure, since they move with the share of exact exchange. The large cell moved about 95% of r²SCAN's levels and bindings by 0.09 eV or less, though it tends to move a layered host's further. Searching 61 defects again, with three times the random moves, found a lower state in HSE06 for 5 of them, by 0.2 to 0.5 eV, and at 7 of 183 stable charges.", "definitions": "The two parts are nearest neighbours of their kinds of site, and an interstitial lies beside its partner or on an atom beside it. A binding energy is the separate parts' energy less the pair's, so it's positive where they attract. At a fixed charge the parts share it in the cheapest way that their counted states allow, which may leave a hole (h⁺) or an electron (e⁻) to the crystal. At a given Fermi level each has its own stable charge, and electrons come and go at that level. A neutral defect is the lowest of its neutral state and its charged ones with their carriers given to the crystal, at the band's edge or self-trapped. Each charge has the lowest sites, shape and spin that were found for it, so a level may join states on unlike sites. Levels are thermodynamic. Stable charges, structures and unlabelled values are HSE06's. A level at or just beyond an edge is of a localised state, and may lie inside the real gap, above all where HSE06's is too narrow. Another functional's values are for the same charges, from its own valence band, and may lie outside its own gap. They're left out where no such state was obtained in it, or its lowest isn't counted. A state isn't counted if a carrier has over 30% of its weight spread on the far half of the atoms, so shallow, hydrogen-like levels are missing, and such a donor or acceptor shows as charged across the gap. Nor is one in which the host breaks down at an extreme charge, by joining its anions with more holes than the parts bring or by further atoms leaving their sites, though most that have a milder charge's shape do count, as do most pairs with v_O at +2. Such states weren't searched in full. A state's energy is its cell's less the perfect cell's, with its electrons exchanged at the valence band's top and no reservoir for its atoms. Its nearest atoms are in Å from its middle. An atom's moment is the spin in its share of the cell, which can be a neighbour's dangling bond's. A small v is a vacancy.", "notes_with_values_in_HSE06_unless_they_name_another_method": ["Some of these results are doubtful; see the notes after them."], "band_gap_eV": {"HSE06": 1.1, "r2SCAN": 0.77}, "binding_energies": {"at_fixed_charge": [{"reaction": "As_Si(+1) + P_Si(+1) → As_Si–P_Si(+2)", "binding_eV": {"HSE06": -0.28, "r2SCAN": -0.27, "r2SCAN_in_the_large_cell": -0.27}}, {"reaction": "As_Si(+1) + P_Si(+1) + e⁻ → As_Si–P_Si(+1)", "binding_eV": {"HSE06": -0.09}}], "by_fermi_level_in_HSE06": [{"fermi_level": "the valence band's top", "reaction": "As_Si(+1) + P_Si(+1) → As_Si–P_Si(+2)", "binding_eV": {"HSE06": -0.28}}, {"fermi_level": "mid-gap", "reaction": "As_Si(+1) + P_Si(+1) → As_Si–P_Si(+2)", "binding_eV": {"HSE06": -0.28}}, {"fermi_level": "the conduction band's bottom", "reaction": "As_Si(+1) + P_Si(+1) + e⁻ → As_Si–P_Si(+1)", "binding_eV": {"HSE06": -0.09}}], "between_neutral_defects_in_HSE06": {"binding_eV": {"HSE06": -0.09}, "with_their_carriers_in_the_crystal": ["As_Si–P_Si(+1)", "As_Si(+1)", "P_Si(+1)"]}, "further_apart_in_r2SCAN": {"charge": 2, "about": "Some pairings beyond nearest neighbours, on the nearest pair's kinds of site, each relaxed once at its spin, with no search. A negative energy means that it's bound more strongly.", "pairings": [{"sites_apart_Å": 5.55, "energy_above_the_nearest_pair_eV": {"r2SCAN": -0.07}}]}}, "stable_charges_in_HSE06": [2, 1], "charge_transition_levels": [{"transition": "(+2/+1)", "above_valence_band_eV": {"HSE06": 0.9, "r2SCAN": 0.61, "r2SCAN_in_the_large_cell": 0.6}, "below_conduction_band_in_HSE06_eV": 0.19}], "parts_alone": {"As_Si": {"stable_charges_in_HSE06": [1], "charge_transition_levels": []}, "P_Si": {"stable_charges_in_HSE06": [1], "charge_transition_levels": []}}, "states": [{"method": "HSE06, with r²SCAN's change to the finer mesh in its energy", "charge": 2, "stable_for_fermi_levels_eV": [0.0, 0.9], "net_spin_μB": 0, "structure": "One As lies on a 4-fold site of Si, with 4 Ge at 2.48 to 2.50 Å. One P lies on a 4-fold site of Si, with 4 Ge at 2.40 to 2.42 Å. Those two atoms are 3.93 Å apart.", "energy_eV": {"HSE06": -4341.043}, "of_which_Kumagai_Oba_correction_eV": 0.411, "nearest_atoms": ["As 1.39 0.00 -1.39", "P -1.39 0.00 1.39", "Ge -0.04 1.46 0.03", "Ge -2.79 -1.37 -0.01", "Ge 0.01 -1.38 2.78", "Ge -2.78 1.41 2.77", "Ge -0.04 -1.42 -2.84", "Ge 2.84 -1.42 0.04", "Ge 2.82 1.45 -2.83"]}, {"method": "HSE06, with r²SCAN's change to the finer mesh in its energy", "charge": 1, "stable_for_fermi_levels_eV": [0.9, 1.1], "net_spin_μB": 1, "structure": "One P lies on a 4-fold site of Si, with 4 Ge at 2.38 to 2.41 Å. One As lies on a 4-fold site of Si, with 4 Ge at 2.48 to 2.50 Å. Those two atoms are 4.00 Å apart. Its largest moments, in μB, are 0.10 on Ge.", "energy_eV": {"HSE06": -4340.14}, "of_which_Kumagai_Oba_correction_eV": 0.125, "nearest_atoms": ["P -1.41 0.00 1.42", "As 1.41 0.00 -1.42", "Ge -0.05 1.39 0.06", "Ge -2.80 1.38 2.81", "Ge 0.00 -1.39 2.78", "Ge -2.77 -1.38 0.00", "Ge -0.02 -1.44 -2.84", "Ge 2.84 -1.43 0.02", "Ge 2.88 1.42 -2.87"]}, {"method": "HSE06, with r²SCAN's change to the finer mesh in its energy", "charge": 0, "stable_for_fermi_levels_eV": null, "net_spin_μB": 0, "structure": "One As lies on a 4-fold site of Si, with 4 Ge at 2.50 to 2.53 Å. One P lies on a 4-fold site of Si, with 4 Ge at 2.40 to 2.42 Å. Those two atoms are 3.89 Å apart.", "energy_eV": {"HSE06": -4339.038}, "of_which_Kumagai_Oba_correction_eV": 0}, {"method": "HSE06, with r²SCAN's change to the finer mesh in its energy", "charge": -1, "stable_for_fermi_levels_eV": null, "net_spin_μB": 1, "structure": "One Ge lies between the sites, with 1 P at 2.31 Å, 2 Si at 2.44 Å and 1 Ge at 2.60 Å. One P lies between the sites, with 3 Ge at 2.31 to 2.34 Å and 1 As at 2.90 Å. One As lies on a 4-fold site of Si, with 3 Ge at 2.47 to 2.48 Å and 1 P at 2.90 Å. A 4-fold site of Ge is empty, 1.15 Å from the Ge, 2.30 Å from the P and 2.23 Å from the As. A 4-fold site of Si is empty, 1.81 Å from the Ge, 1.22 Å from the P and 3.79 Å from the As. The two empty sites are 2.40 Å apart. Its largest moments, in μB, are 0.12 on Ge.", "energy_eV": {"HSE06": -4337.663}, "of_which_Kumagai_Oba_correction_eV": 0.061}], "search": {"charges_tried": [-2, -1, 0, 1, 2, 3, 4], "r2SCAN_relaxations_in_the_small_cell": 309, "r2SCAN_relaxations_in_the_main_cell": 20, "HSE06_relaxations": 8}, "host_crystal": {"lattice": "relaxed in r²SCAN", "primitive_cell_Å": ["2.7725 -2.7725 0.0000", "-2.7725 0.0000 -2.7724", "2.7725 2.7725 0.0000"], "atoms_Å": ["Ge 2.7725 2.7725 0.0000", "Si 1.3863 -1.3863 -1.3862"], "static_permittivity_in_r2SCAN_xx_yy_zz": [13.0, 13.0, 13.0], "supercells": {"small": {"atoms": 64, "nearest_image_Å": 11.1}, "main": {"atoms": 216, "nearest_image_Å": 16.6, "matrix": [[3, 6, 3], [3, 0, 3], [3, 0, -3]], "k_point": [0.23, -0.23, -0.25]}, "large": {"atoms": 512, "nearest_image_Å": 22.2}}}, "notes_on_the_results": {"notes_with_values_in_HSE06_unless_they_name_another_method": ["As_Si–P_Si(+1) is metastable: in r²SCAN the same atoms are 0.19 eV lower as another defect, which isn't counted and wasn't itself searched. There: One Ge lies on a 4-fold site of Si, with 1 P at 2.43 Å and 3 Ge at 2.46 Å. One Ge lies on a 4-fold site of Si, with 3 Ge at 2.44 to 2.45 Å and 1 As at 2.49 Å. One As lies on a 4-fold site of Ge, with 3 Si at 2.42 to 2.46 Å and 1 Ge at 2.49 Å. One P lies on a 4-fold site of Ge, with 3 Si at 2.31 to 2.34 Å and 1 Ge at 2.43 Å. Its largest moments, in μB, are 0.13 on Si.", "In r²SCAN, at some Fermi levels, the atoms of As_Si–P_Si are lower as another defect of charge +1, which isn't counted. There: One Ge lies on a 4-fold site of Si, with 1 P at 2.43 Å and 3 Ge at 2.46 Å. One Ge lies on a 4-fold site of Si, with 3 Ge at 2.44 to 2.45 Å and 1 As at 2.49 Å. One As lies on a 4-fold site of Ge, with 3 Si at 2.42 to 2.46 Å and 1 Ge at 2.49 Å. One P lies on a 4-fold site of Ge, with 3 Si at 2.31 to 2.34 Å and 1 Ge at 2.43 Å. Its largest moments, in μB, are 0.13 on Si.", "P_Si(+1) is metastable: in r²SCAN the same atoms are 0.15 eV lower as another defect, which isn't counted and wasn't itself searched. There: One P lies on a 4-fold site of Ge, with 3 Si at 2.35 Å and 1 Ge at 2.43 Å. One Ge lies on a 4-fold site of Si, with 1 P at 2.43 Å and 3 Ge at 2.45 to 2.46 Å. Those two atoms are 2.43 Å apart."]}, "run_times": ["search of many r²SCAN relaxations, four at a time, in the small cell, 11 runs (64 atoms): 842 to 1,417 s each on 16 vCPUs (AMD EPYC).", "r²SCAN relaxation, in the main cell, 22 runs: 5 to 9 s each on one H100.", "HSE06 band edges, in the primitive cell (2 atoms): 12 s on 32 vCPUs (AMD EPYC).", "r²SCAN band edges, in the primitive cell, 2 runs (2 atoms): 7 to 19 s each on 32 vCPUs (AMD EPYC).", "HSE06 relaxation, in the main cell, 9 runs: 10 to 29 s each on one H100.", "r²SCAN single point, in the main cell on 2×2×2 k-points, 16 runs: 7 to 14 s each on one H100.", "r²SCAN single point, in the main cell, 7 runs: 4 to 6 s each on one H100.", "r²SCAN relaxation, in the large cell, 5 runs: 13 to 28 s each on one H100."]}